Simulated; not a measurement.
{"formula": "YMnCoSi2", "space_group": "I-4m2", "property": "plasma frequency and Fermi velocity", "method": {"name": "r²SCAN", "program": "The DFT code and BoltzTraP2 26.3.1", "known_error": "In our tests on 28 metals, its plasma frequencies missed the measured ones by 13% in the median and were mostly too high, most of all in the magnets Fe and FeSn, at 1.7 and 2.6 times the measured."}, "notes": ["BoltzTraP2 interpolated the bands from 264 irreducible k-points. The sums over the Fermi surface are at 300 K, without spin–orbit coupling. The plasma frequency is Drude's, unscreened. All electrons are taken to have one mean free path λ, which isn't calculated. Correlations that make electrons heavier are left out.", "These are the figures of the magnetic order that is given, and can change much with that order.", "The remaining notes are on the crystal's structure and ground state.", "r²SCAN puts the magnetic metals Cr, Fe and Co too low in energy beside many of their compounds, so one that has been made can seem unstable, most of all where that element is among its competing phases.", "r²SCAN can give a metal moments that are too large, or that the real one lacks, and can choose the wrong order."], "caution": "The crystal's structure or ground state is in some doubt; see the notes after the results.", "values": {"plasma_frequency_eV": 3.2, "rms_fermi_velocity_1e5_m_per_s": 3.35, "resistivity_times_mean_free_path_1e-16_ohm_m2": 19.3, "lowest_plasma_frequency_eV": 2.83, "highest_plasma_frequency_eV": 3.82, "resistivity_times_mean_free_path_along_best_axis_1e-16_ohm_m2": 15.2, "resistivity_times_mean_free_path_along_worst_axis_1e-16_ohm_m2": 22.2, "spin_polarisation_of_current_percent": 54}, "structure": {"cell": {"a": 3.889, "c": 10.178}, "sites": [["Y", "2a", 0, 0, 0], ["Mn", "2c", 0, 0.5, 0.25], ["Co", "2d", 0, 0.5, 0.75], ["Si", "4e", 0, 0, 0.3813]], "relaxed_in": "r²SCAN", "starting_structure": "a calculated one from the Open Quantum Materials Database"}, "ground_state": {"method": "r²SCAN", "program": "dft", "energy_above_hull_meV_per_atom": 22, "magnetic_order": "ferromagnetic", "kind_of_order_is_decided_in_this_method": false}, "notes_on_the_results": {"notes": ["The plasma frequency is 2.83 eV in the ab plane and 3.82 along c, with a root mean square of 3.20.", "The resistivity times λ is 22.2 × 10⁻¹⁶ Ω m² in the ab plane and 15.2 along c, with a harmonic mean of 19.3.", "The mean plasma frequency is 2.80 eV for the majority spin and 1.54 eV for the minority spin, which add in squares. In these sums the two spins have 0.45 and 0.08 states per eV and atom, with root-mean-square velocities of 3.20 and 4.06 × 10⁵ m/s. With one relaxation time, the current's spin polarisation is 54%, in favour of the majority spin.", "The remaining notes are on the crystal's structure and ground state.", "The magnetic order is undecided, since the lowest states are too close to rank with confidence."]}, "run_times": {"this_property": ["r²SCAN single point with band energies (5 atoms, 1,176 k-points, bands at 100 k-points, spin-polarised): 26 s on 4 vCPUs (AMD EPYC).", "r²SCAN single point with band energies, 2 runs (5 atoms, 1,176 k-points, spin-polarised): 12 s (bands at 320 k-points) and 13 s (bands at 264 k-points) on 16 vCPUs (AMD EPYC).", "BoltzTraP2, band interpolation and Boltzmann transport, 2 runs (5 atoms, 8 bands): 5 s (100 irreducible k-points) and 7 s (264 irreducible k-points) on 4 vCPUs (AMD EPYC).", "Together these used 9.2 vCPU-minutes."]}}